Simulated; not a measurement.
{"formula": "RbKNaH3", "space_group": "P2_1/m", "property": "refractive index and optical absorption", "method": {"name": "r²SCAN by independent particles, moved to HSE06's gap, without excitons, local fields, phonons or spin–orbit coupling", "program": "dft", "known_error": "In our tests on 54 crystals with direct gaps over 1.2 eV, it missed the refractive index measured below the gap by 3% on average, while Abbe numbers were about a quarter too high, and absorption near the edge was often only half the measured."}, "notes": ["Coordinates of k are in the reciprocal axes of the conventional cell.", "The remaining notes are on the crystal's structure and ground state.", "The gap in r²SCAN is typically 20 to 30% too narrow, by our tests."], "values": {"refractive_index_at_long_wavelengths": 1.62, "electronic_permittivity": 2.61, "refractive_index_at_589_nm": 1.66, "birefringence_at_long_wavelengths": 0.007, "birefringence_at_589_nm": 0.008, "abbe_number": 18, "onset_of_direct_absorption_at_1_per_μm_eV": 4.32, "onset_above_band_gap_eV": 0.22, "onset_of_direct_absorption_at_10_per_μm_eV": 4.78, "direct_absorption_at_589_nm_per_μm": 0, "efficiency_of_an_ideal_solar_cell_0.5_μm_thick_by_direct_absorption_percent": 0.0}, "structure": {"cell": {"a": 6.693, "b": 3.926, "c": 9.725, "beta": 101.05}, "sites": [["Rb", "2e", 0.1542, 0.25, 0.1839], ["K", "2e", 0.7368, 0.25, 0.4469], ["Na", "2e", 0.3707, 0.25, 0.8602], ["H", "2e", 0.0635, 0.25, 0.6763], ["H", "2e", 0.5411, 0.25, 0.675], ["H", "2e", 0.7083, 0.25, 0.0313]], "relaxed_in": "r²SCAN", "starting_structure": "a calculated one from the Alexandria database"}, "ground_state": {"method": "r²SCAN", "program": "dft", "energy_above_hull_meV_per_atom": 22, "magnetic_order": "none"}, "notes_on_the_results": {"notes": ["Every transition is moved up by 0.58 eV, which makes the least direct gap 4.27 eV, as in HSE06. The band gap in HSE06 is 4.10 eV, and without phonons nothing is absorbed between the two.", "The transition across r²SCAN's least direct gap, at the zone-boundary point k = (0, 0, 0.5), is allowed: its Kane energy 2|p|²/m is 1.12 eV, as a mean over polarisations. That is summed over the 2 transitions within about 0.03 eV of the lowest.", "Some polarisation reaches 1 per μm at 4.27 eV, and at 4.63 eV all of them do, a spread of 0.36 eV. The first polarisation lies along a and the last along b, 90° apart.", "Up to 11 eV, the mean ε₂, smoothed by 0.1 eV, has peaks of 3.9 at 5.4 eV and 3.7 at 6.2 eV.", "The onsets share the error of HSE06's gap. In our tests on crystals other than halides to which it gave 4 to 6 eV, HSE06 missed 14 measured band gaps by 0.4 eV on average, nearly always too narrow, and 28 edges of absorption by as much, either way."]}, "run_times": {"this_property": ["HSE06 single point with band energies (12 atoms, 30 k-points, bands at 9 k-points): 15 s on 16 vCPUs (Intel Xeon).", "r²SCAN single point with independent-particle optics (12 atoms, 72 k-points, 79 bands, k·p interpolation between the k-points): 37 s on 4 vCPUs (Intel Xeon).", "r²SCAN single point with independent-particle optics (12 atoms, 72 k-points, 1 k-point for the optics, 26 empty bands): 15 s on 4 vCPUs (Intel Xeon).", "Together these used 7.5 vCPU-minutes."]}}